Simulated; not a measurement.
{"formula": "SiC", "space_group": "R3m", "property": "point defect", "of": {"defect": "interstitial H"}, "method": {"name": "r²SCAN supercell at one k-point, searched from several starting structures in PBEsol, corrected for its size, and set against HSE06's band edges", "program": "VASP 6.6.1, with our DFT code for the band edges and the permittivity, and pydefect 0.10.1 for the correction", "known_error": "Hydrogen's levels were 0.07 eV from measured ones on average in eight semiconductors; formation energies were 0.5 eV off for Schottky and Frenkel pairs, nearly all in halides, and a like calculation of neutral oxygen vacancies was 0.8 eV off."}, "notes": ["Charges from +1 to −1 were calculated, in a supercell of 162 atoms whose images lie 9.2 Å apart. There, at one mean-value k-point, away from Γ, VASP relaxed twelve defect structures with PBEsol, and then, with r²SCAN, the best at each charge that the defect held. A relaxation stops, often at its first step in the second functional, once it is predicted to gain under 4 meV more in the first or 8 meV in the second, and that gain is counted. One that runs out of steps may have up to 50 meV left. The size correction (after Kumagai and Oba) uses a static permittivity of 9.8 to 10.3 by axis.", "H₂ is taken as no richer than at 1000 K and 1 bar, and all else is at 0 K.", "Only its likeliest places were calculated, so a lower one may have been missed. Only the nearest neighbours are listed, so longer bonds may be left out. HSE06 often makes so wide a gap too narrow, by a few tenths of an eV or, in the widest, by over 2 eV, so levels may lie further from one edge or both than is given, and one just inside the true gap may be missed. The edges' error also passes into the formation energies of charged states, and of those with a shallow or localised carrier.", "The remaining notes are on the crystal's structure and ground state.", "The gap in r²SCAN is typically 20 to 30% too narrow, by our tests."], "structure": {"cell": {"a": 3.078, "c": 68.004}, "sites": [["Si", "3a", 0, 0, 0], ["Si", "3a", 0, 0, 0.0741], ["Si", "3a", 0, 0, 0.1482], ["Si", "3a", 0, 0, 0.2223], ["Si", "3a", 0, 0, 0.2963], ["Si", "3a", 0, 0, 0.4445], ["Si", "3a", 0, 0, 0.5926], ["Si", "3a", 0, 0, 0.7037], ["Si", "3a", 0, 0, 0.8519], ["C", "3a", 0, 0, 0.0278], ["C", "3a", 0, 0, 0.1019], ["C", "3a", 0, 0, 0.1759], ["C", "3a", 0, 0, 0.25], ["C", "3a", 0, 0, 0.3241], ["C", "3a", 0, 0, 0.4723], ["C", "3a", 0, 0, 0.6205], ["C", "3a", 0, 0, 0.7316], ["C", "3a", 0, 0, 0.8797]], "relaxed_in": "r²SCAN", "starting_structure": "a measured one from the Crystallography Open Database"}, "values": {"host_band_gap_eV": 2.92, "stable_charges": [1, -1], "transition_levels": [{"charges": "+1/-1", "above_valence_band_eV": 1.83, "below_conduction_band_eV": 1.09}], "formation_energy_with_fermi_level_at_valence_band_top_eV": {"+1": 1.31, "0": 3.73, "-1": 4.96}, "formation_energy_with_fermi_level_in_mid_gap_eV": 2.77, "growth_for_these_energies": {"favours_the_defect": "most", "chemical_potentials_from_elements_at_0_K_eV": {"H": -0.71}, "in_equilibrium_with": ["H₂ gas at 1000 K and 1 bar"]}}, "ground_state": {"method": "r²SCAN", "program": "our DFT code", "energy_above_hull_meV_per_atom": 0, "magnetic_order": "none"}, "notes_on_the_results": {"notes": ["Aligned by the mean electrostatic potential, HSE06's valence-band top lies 0.49 eV below r²SCAN's, and its conduction-band bottom 0.03 eV above r²SCAN's, whose gap is 2.40 eV with the supercell's settings. Unless it is said below, a deep level stays put while those edges move, so its depth changes by that edge's shift.", "The level (+1/−1) takes more than one electron at once (negative U), and there the charge 0 lies 0.60 eV higher.", "At a charge of +1, it has 1 C at 1.11 Å. At a charge of −1, it has 4 Si at 1.78 to 1.83 Å."]}, "run_times": {"this_property": ["Our DFT code, r²SCAN single point (18 atoms, 64 k-points): 4 s on 4 vCPUs (Intel Xeon 6975P-C).", "Our DFT code, HSE06 single point with band energies (18 atoms, 64 k-points, bands at 2 k-points): 58 s on 16 vCPUs (Intel Xeon).", "Our DFT code, r²SCAN single point with band energies (18 atoms, 100 k-points, bands at 4 k-points): 8 s on 4 vCPUs (AMD EPYC).", "Our DFT code, r²SCAN DFPT Γ-point phonons, permittivity and Born charges with their ground state (18 atoms, 64 k-points, further k-points of its own for the field's response): 91 s on 4 vCPUs (Intel Xeon 6975P-C).", "pydefect, finite-size charge corrections, 12 runs: 3 to 4 s each on 4 vCPUs, summing to 40 s.", "Its runs, timed or not, include those on the perfect crystal, and any on an element, but not those behind its hull of competing phases."]}}